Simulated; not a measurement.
{"formula": "Y2Zr2O7", "space_group": "Fd-3m", "property": "relaxed structure and formation energy", "method": {"name": "r²SCAN", "program": "dft", "known_error": "On oxides and halides in our tests, it missed measured formation enthalpies by 0.07 eV per atom and volumes by 1% on average. Its competing phases and elements may have used any of our builds. Put on one zero, their energies agreed within 0.13 meV per atom in nine of ten, but about one magnetic run in fifty ended in another state."}, "notes": ["A learned potential took the relaxation's first steps, and DFT finished it. No distortion of lower symmetry was looked for, except any that an order of spins or orbitals brings, so the crystal may be unstable against one.", "The hull is built from a list of measured and predicted phases of these elements, in the same method. Most of those were relaxed by a learned potential and then loosely by DFT, which in a few left the potential's cell as it was.", "In our tests the cohesive energies of 22 transition metals missed by 0.4 eV per atom on average, and a compound carries its elements' errors in proportion.", "A label such as O1 counts that element's sites, in the structure's order.", "The formation energy is relative to hcp Y (ferromagnetic in r²SCAN, unlike the real metal; the moments lower that metal by about 40 meV per Y atom), ω-Zr (lower in r²SCAN than its usual form) and O₂ molecules.", "The relaxed crystal is itself among the listed phases, one from the Materials Project.", "The gap in r²SCAN is typically 20 to 30% too narrow, by our tests."], "values": {"formation_energy_eV_per_atom": -3.779, "energy_above_hull_meV_per_atom": 55, "cohesive_energy_eV_per_atom": 7.37, "band_gap_eV": 3.4, "gap_is_direct": false, "least_direct_gap_eV": 3.43, "density_g_per_cm3": 5.43, "volume_Å3_per_atom": 13.13, "magnetic_order": "none", "dimensions_of_bonding": 3, "is_polar": false, "nearest_neighbours_Å": {"Zr–O": 2.08, "Y–O": 2.27}, "neighbours": {"Y": "8 O (2 at 2.27 and 6 at 2.50 Å) [distorted YO₈ cube]", "Zr": "6 O at 2.08 Å [ZrO₆ octahedron, angles 80 to 100°]", "O1": "4 Y at 2.27 Å", "O2": "2 Zr at 2.08 Å (126° apart) and 2 Y at 2.50 Å"}, "shortest_distances_of_other_pairs_Å": {"Y–Y": 3.71, "Y–Zr": 3.71, "Zr–Zr": 3.71}, "lowest_mixture_of_other_formulas": [{"formula": "Y4Zr3O12", "space_group": "P-1", "share_of_atoms": 0.691, "formation_energy_eV_per_atom": -3.844, "structure_is_from": "the Materials Project"}, {"formula": "Y2Zr4O11", "space_group": "Cm", "share_of_atoms": 0.309, "formation_energy_eV_per_atom": -3.811, "structure_is_from": "our own calculations"}], "energy_above_that_mixture_meV_per_atom": 55}, "measured": ["Measured on Y2Zr2O7 (Fm-3m): formation enthalpy -985.18 kcal/mol (298 K).", "Measured on Y2Zr2O7 (Fm-3m): formation enthalpy -3.8838 eV/atom (298 K)."], "structure": {"origin_choice": 2, "cell": {"a": 10.493}, "sites": [["Y", "16c", 0, 0, 0], ["Zr", "16d", 0.5, 0.5, 0.5], ["O", "8a", 0.125, 0.125, 0.125], ["O", "48f", 0.4099, 0.125, 0.125]], "relaxed_in": "r²SCAN", "before_relaxation": {"source": "a calculated one from the Materials Project", "space_group": "Fd-3m", "origin_choice": 2, "cell": {"a": 10.608}, "sites": [["Y", "16c", 0, 0, 0], ["Zr", "16d", 0.5, 0.5, 0.5], ["O", "8a", 0.125, 0.125, 0.125], ["O", "48f", 0.4094, 0.125, 0.125]]}}, "notes_on_the_results": {"notes": ["Through its 8 O, Y shares edges with 6 Y and 6 Zr. Through its 6 O, Zr shares edges with 6 Y, and corners with 6 Zr (Zr–O–Zr 126°).", "Learned potentials relaxed some other structures of this formula and put them higher, and DFT didn't calculate them, so one may still be lower. The nearest are in space groups P2_1 and C2/m, and are estimated to lie about 20 and 75 meV per atom higher.", "No moments survive from a start with parallel spins.", "The band gap is indirect, from X to Γ. The least direct gap lies at Γ."]}, "run_times": {"relaxation_and_ground_state": ["The learned potential PET-MAD, first guess at the structure, which DFT may not use (22 atoms): 12 s on 4 vCPUs (AMD EPYC).", "r²SCAN single point, 2 runs (22 atoms): 8 s (5×5×5 k-mesh) and 10 s (3×3×3 k-mesh, spin-polarised) on 4 vCPUs (AMD EPYC).", "r²SCAN relaxation (22 atoms, 3×3×3 k-mesh, 4 steps): 10 s on 4 vCPUs (AMD EPYC).", "r²SCAN single point with band energies, 2 runs (22 atoms, 3×3×3 k-mesh): 8 s (bands at 5 k-points) and 12 s (bands at 20 k-points) on 4 vCPUs (AMD EPYC).", "Together these used 4.0 vCPU-minutes."]}}